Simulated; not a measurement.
{"material": "AuCu on Si(111)", "family": "metallic compounds on silicon and germanium", "design": {"semiconductor": "Si", "face": "(111)", "contact": "AuCu"}, "name": "AuCu on Si(111)", "semiconductor": "Si", "semiconductor_face": "(111)", "contact": "AuCu", "contact_structure": "relaxed from COD 9004223", "contact_space_group": "P4/mmm", "spin": "none, so any magnetic order is left out", "terminating_element": null, "segregated_element": null, "method": "Periodic cells of alternating semiconductor and contact, each with two interfaces and its own orientation of the contact, which takes the strain. The learned potential PET-MAD chose each cell's endings and arrangement. Our DFT code then relaxed all but the semiconductor's middle in r²SCAN (PAW, 480 eV). A barrier joins r²SCAN's Fermi level to the bulk's HSE06 band edges through the electrostatic potential in that middle, with spin–orbit coupling in the valence edge. It and the interface energy are means of the cell's two interfaces. The interface energy is against the bulk semiconductor and the strained contact, whose strain energy is the learned potential's, at the chemical potentials given, which are in the middle of any range that is left free, and against the pure element for any added atoms. That with no reservoir has each cell at the potentials that favour it least, of those that the two crystals allow. A relaxation has settled once its forces are under 0.12 eV/Å and the next step promises under 0.03 eV, or once they are under 0.35 eV/Å and two steps have gained under 0.03 eV.", "check_against_measurements": {"summary": "This method failed its comparison with measurements on such contacts. Against published barriers of 12 compound contacts on Si and Ge, half of them sputtered nitrides and most with one reading, it was 0.30 eV off (root mean square). The difference between two contacts was 0.36 eV off, which is worse than the 0.26 eV of predicting none, and had the right sign in only 7 of 18 pairs that differ by 0.2 eV or more. Three of the nitrides, including the worst miss, had an amorphous layer at the interface, which the calculation lacks, but it fails without them too. SiGe and interface energies are unchecked. So these values are this method's, and aren't known to be a real contact's.", "properties": {}}, "notes": ["every interface is clean and at 0 K; the search lets the outer 3 to 4 Å of each crystal mix, which for a reactive metal can take up most or all of the contact, as that may be only 11 Å thick", "the search is short and can miss the lowest arrangement, and the barriers have no image lowering or band bending", "the k-mesh is shifted to leave out the zone's centre, so states at a band's very edge aren't sampled; a negative barrier means that the Fermi level lies in the band, and its size is rough", "VASP supplied the band edges' small steps from the k-mesh to the true extrema, and the spin–orbit shift"], "electron_barrier_eV": 0.66, "hole_barrier_eV": 0.46, "hse06_band_gap_eV": 1.12, "interface_energy_J_per_m2": 0.52, "interface_energy_with_no_reservoir_J_per_m2": 0.57, "values_are": "means over the cells", "cells_without_a_result": 0, "barrier_standard_error_eV": 0.1, "barrier_standard_error_is": "from the 0.14 eV by which such a contact's cells usually scatter", "chemical_potentials_against_the_elements_eV": {"Si": 0.0, "Au": -0.06, "Cu": -0.06}, "cells": [{"contact_face": "(100)", "contact_strains_percent": [-0.1, -4.5], "area_angstrom2": 38.4, "formula": "Au20Cu17Si44", "electron_barrier_eV": 0.65, "hole_barrier_eV": 0.47, "interface_energy_J_per_m2": 0.52, "rough_electron_barriers_at_the_semiconductors_upper_and_lower_faces_from_the_field_in_its_middle_eV": [0.82, 0.49], "depth_of_the_deepest_atom_whose_bonding_differs_from_the_bulks_angstrom": 3.9, "k_mesh": [6, 6, 1], "largest_force_eV_per_angstrom": 0.072, "relaxation_settled": true, "thickest_mixed_layer_angstrom": 0.7, "contact_atoms": 37, "contact_atoms_over_3.6_angstrom_from_the_semiconductors": 26, "structure_from_the_learned_potential": {"lattice_angstrom": [[0.0, 6.662, 0.0], [-5.77, -3.331, 0.0], [-0.491, -0.876, 37.349]], "species": ["Au", "Au", "Au", "Au", "Cu", "Cu", "Cu", "Cu", "Au", "Au", "Au", "Au", "Si", "Si", "Cu", "Si", "Si", "Si", "Si", "Si", "Si", "Si", "Si", "Si", "Si", "Si", "Si", "Si", "Si", "Si", "Si", "Si", "Si", "Si", "Si", "Si", "Si", "Si", "Si", "Si", "Si", "Si", "Si", "Si", "Si", "Si", "Si", "Si", "Si", "Si", "Si", "Si", "Si", "Si", "Si", "Si", "Si", "Au", "Au", "Au", "Au", "Cu", "Cu", "Cu", "Cu", "Au", "Au", "Au", "Au", "Cu", "Cu", "Cu", "Cu", "Au", "Au", "Au", "Au", "Cu", "Cu", "Cu", "Cu"], "cartesian_positions_angstrom": [[-1.972, 1.893, -14.62], [-1.98, 5.266, -14.598], [-4.858, 1.924, -14.607], [-4.854, -1.427, -14.6], [-0.636, 3.556, -13.124], [-3.345, 0.293, -13.1], [-0.56, 0.278, -13.062], [-3.351, 3.537, -13.054], [-4.877, -1.283, -11.634], [-4.864, 1.848, -11.616], [-1.97, 5.144, -11.442], [-1.852, 2.412, -10.835], [-0.536, 0.305, -10.524], [-3.29, 0.336, -10.495], [-3.865, 3.718, -9.876], [-1.916, 3.305, -8.406], [-0.023, 0.031, -8.219], [-3.792, 0.066, -8.213], [-0.02, 4.448, -7.512], [-3.807, 4.48, -7.497], [-1.909, 1.183, -7.402], [-1.923, 1.11, -5.104], [-3.846, -2.221, -5.104], [0.0, 4.442, -5.104], [0.0, 2.221, -4.318], [-1.923, -1.11, -4.318], [-3.846, 2.221, -4.318], [0.0, 2.221, -1.963], [-1.923, -1.11, -1.963], [-3.846, 2.221, -1.963], [-3.846, 0.0, -1.178], [0.0, 6.662, -1.178], [-1.923, 3.331, -1.178], [-3.846, 0.0, 1.178], [0.0, 6.662, 1.178], [-1.923, 3.331, 1.178], [-1.923, 1.11, 1.963], [-3.846, -2.221, 1.963], [0.0, 4.442, 1.963], [-1.923, 1.11, 4.318], [-3.846, -2.221, 4.318], [0.0, 4.442, 4.318], [0.0, 2.221, 5.104], [-1.923, -1.11, 5.104], [-3.846, 2.221, 5.104], [-3.855, 2.216, 7.464], [-0.013, 2.218, 7.464], [-1.924, 5.547, 7.464], [-3.853, -0.011, 8.237], [-5.771, 3.331, 8.262], [-1.938, 3.329, 8.26], [-3.856, -0.014, 10.598], [-5.773, 3.33, 10.64], [-1.945, 3.33, 10.638], [-5.772, 1.102, 11.4], [-1.944, 1.104, 11.407], [-3.859, -2.2, 11.485], [-5.319, -2.283, 13.623], [-2.495, 4.38, 13.648], [-2.419, 1.048, 13.757], [-5.388, 1.046, 13.76], [-3.91, -0.652, 15.207], [-3.908, 2.73, 15.21], [-1.015, 2.703, 15.222], [-1.022, 6.04, 15.221], [-2.475, 1.038, 16.694], [-5.337, 1.039, 16.694], [-2.455, 4.368, 16.707], [-5.355, -2.295, 16.71], [-1.02, 6.034, 18.216], [-1.017, 2.705, 18.218], [-3.911, -0.637, 18.217], [-3.908, 2.715, 18.217], [-5.352, -2.296, 19.739], [-5.345, 1.042, 19.72], [-2.465, 1.039, 19.703], [-2.462, 4.37, 19.726], [-1.023, 6.031, 21.234], [-1.026, 2.709, 21.245], [-3.915, -0.627, 21.232], [-3.894, 2.705, 21.244]]}, "structure_relaxed_in_r2scan": {"lattice_angstrom": [[0.0, 6.662, 0.0], [-5.77, -3.331, 0.0], [-0.498, -0.861, 37.352]], "species": ["Au", "Au", "Au", "Au", "Cu", "Cu", "Cu", "Cu", "Au", "Au", "Au", "Au", "Si", "Si", "Cu", "Si", "Si", "Si", "Si", "Si", "Si", "Si", "Si", "Si", "Si", "Si", "Si", "Si", "Si", "Si", "Si", "Si", "Si", "Si", "Si", "Si", "Si", "Si", "Si", "Si", "Si", "Si", "Si", "Si", "Si", "Si", "Si", "Si", "Si", "Si", "Si", "Si", "Si", "Si", "Si", "Si", "Si", "Au", "Au", "Au", "Au", "Cu", "Cu", "Cu", "Cu", "Au", "Au", "Au", "Au", "Cu", "Cu", "Cu", "Cu", "Au", "Au", "Au", "Au", "Cu", "Cu", "Cu", "Cu"], "cartesian_positions_angstrom": [[-1.963, 1.857, -14.614], [-2.007, 5.258, -14.609], [-4.876, 1.912, -14.621], [-4.849, -1.463, -14.598], [-0.65, 3.548, -13.115], [-3.36, 0.295, -13.086], [-0.576, 0.24, -13.077], [-3.342, 3.492, -13.05], [-4.886, -1.336, -11.66], [-4.874, 1.851, -11.626], [-2.011, 5.165, -11.471], [-1.758, 2.501, -10.736], [-0.584, 0.318, -10.533], [-3.275, 0.372, -10.518], [-3.865, 3.703, -9.873], [-1.905, 3.321, -8.363], [-0.037, 0.04, -8.228], [-3.799, 0.074, -8.235], [-0.01, 4.46, -7.508], [-3.799, 4.49, -7.5], [-1.913, 1.186, -7.395], [-1.923, 1.11, -5.104], [-3.846, -2.221, -5.104], [0.0, 4.442, -5.104], [0.0, 2.221, -4.318], [-1.923, -1.11, -4.318], [-3.846, 2.221, -4.318], [0.0, 2.221, -1.963], [-1.923, -1.11, -1.963], [-3.846, 2.221, -1.963], [-3.846, 0.0, -1.178], [0.0, 6.662, -1.178], [-1.923, 3.331, -1.178], [-3.846, 0.0, 1.178], [0.0, 6.662, 1.178], [-1.923, 3.331, 1.178], [-1.923, 1.11, 1.963], [-3.846, -2.221, 1.963], [0.0, 4.442, 1.963], [-1.923, 1.11, 4.318], [-3.846, -2.221, 4.318], [0.0, 4.442, 4.318], [0.0, 2.221, 5.104], [-1.923, -1.11, 5.104], [-3.846, 2.221, 5.104], [-3.846, 2.215, 7.464], [-0.007, 2.216, 7.466], [-1.917, 5.547, 7.464], [-3.84, -0.015, 8.234], [-5.759, 3.327, 8.256], [-1.925, 3.327, 8.256], [-3.843, -0.006, 10.592], [-5.757, 3.338, 10.632], [-1.932, 3.343, 10.632], [-5.753, 1.11, 11.378], [-1.924, 1.115, 11.376], [-3.843, -2.192, 11.473], [-5.321, -2.278, 13.611], [-2.497, 4.383, 13.642], [-2.42, 1.046, 13.723], [-5.393, 1.05, 13.739], [-3.915, -0.635, 15.203], [-3.907, 2.721, 15.186], [-1.013, 2.701, 15.204], [-1.032, 6.044, 15.216], [-2.486, 1.045, 16.704], [-5.336, 1.044, 16.691], [-2.455, 4.365, 16.691], [-5.363, -2.296, 16.695], [-1.026, 6.033, 18.217], [-1.015, 2.702, 18.196], [-3.898, -0.651, 18.215], [-3.939, 2.728, 18.207], [-5.357, -2.286, 19.735], [-5.355, 1.029, 19.711], [-2.469, 1.066, 19.701], [-2.472, 4.349, 19.72], [-1.038, 6.034, 21.219], [-1.025, 2.704, 21.26], [-3.927, -0.622, 21.233], [-3.904, 2.689, 21.247]]}}, {"contact_face": "(001)", "contact_strains_percent": [-2.1, -5.8], "area_angstrom2": 76.9, "formula": "Au40Cu30Si96", "electron_barrier_eV": 0.67, "hole_barrier_eV": 0.44, "interface_energy_J_per_m2": 0.53, "k_mesh": [4, 4, 1], "largest_force_eV_per_angstrom": 0.019, "relaxation_settled": true, "thickest_mixed_layer_angstrom": 0.0, "contact_atoms": 70, "contact_atoms_over_3.6_angstrom_from_the_semiconductors": 50, "structure_from_the_learned_potential": {"lattice_angstrom": [[-7.693, 0.0, 0.0], [1.923, -9.993, 0.0], [1.935, 2.856, 38.681]], "species": ["Cu", "Cu", "Cu", "Cu", "Cu", "Cu", "Cu", "Cu", "Cu", "Cu", "Au", "Au", "Au", "Au", "Au", "Au", "Au", "Au", "Au", "Au", "Si", "Si", "Si", "Si", "Si", "Si", "Si", "Si", "Si", "Si", "Si", "Si", "Si", "Si", "Si", "Si", "Si", "Si", "Si", "Si", "Si", "Si", "Si", "Si", "Si", "Si", "Si", "Si", "Si", "Si", "Si", "Si", "Si", "Si", "Si", "Si", "Si", "Si", "Si", "Si", "Si", "Si", "Si", "Si", "Si", "Si", "Si", "Si", "Si", "Si", "Si", "Si", "Si", "Si", "Si", "Si", "Si", "Si", "Si", "Si", "Si", "Si", "Si", "Si", "Si", "Si", "Si", "Si", "Si", "Si", "Si", "Si", "Si", "Si", "Si", "Si", "Si", "Si", "Si", "Si", "Si", "Si", "Si", "Si", "Si", "Si", "Si", "Si", "Si", "Si", "Si", "Si", "Si", "Si", "Si", "Si", "Au", "Au", "Au", "Au", "Au", "Au", "Au", "Au", "Au", "Au", "Cu", "Cu", "Cu", "Cu", "Cu", "Cu", "Cu", "Cu", "Cu", "Cu", "Au", "Au", "Au", "Au", "Au", "Au", "Au", "Au", "Au", "Au", "Cu", "Cu", "Cu", "Cu", "Cu", "Cu", "Cu", "Cu", "Cu", "Cu", "Au", "Au", "Au", "Au", "Au", "Au", "Au", "Au", "Au", "Au"], "cartesian_positions_angstrom": [[-4.98, -3.131, -15.588], [-1.134, -3.131, -15.587], [0.845, -5.162, -15.587], [-3.001, -5.163, -15.587], [0.791, -9.145, -15.581], [-3.058, -9.145, -15.581], [-3.095, -1.148, -15.579], [-6.941, -1.146, -15.579], [-1.082, -7.149, -15.575], [-4.928, -7.15, -15.575], [-5.036, -1.145, -13.747], [-1.189, -1.145, -13.747], [-4.917, -5.138, -13.74], [-1.07, -5.138, -13.739], [0.861, -7.147, -13.698], [-2.986, -7.147, -13.697], [-6.915, -3.15, -13.655], [-3.068, -3.15, -13.654], [-1.13, -9.136, -13.646], [-4.977, -9.136, -13.643], [-1.883, -7.784, -11.466], [-0.042, -4.415, -11.466], [-3.888, -4.416, -11.466], [-5.729, -7.784, -11.465], [-1.875, -1.111, -11.394], [-5.722, -1.112, -11.395], [0.028, -6.651, -10.666], [-3.818, -6.651, -10.666], [-5.797, -3.334, -10.608], [-3.803, 0.005, -10.61], [-1.95, -3.333, -10.608], [-7.65, 0.005, -10.61], [0.011, -6.656, -8.278], [-3.836, -6.659, -8.278], [-5.782, -3.335, -8.242], [-3.828, 0.005, -8.242], [-1.934, -3.333, -8.242], [-7.677, 0.006, -8.242], [-5.761, -5.558, -7.467], [-1.917, -5.556, -7.467], [0.015, -8.872, -7.464], [-3.831, -8.876, -7.463], [-3.854, -2.22, -7.46], [-0.006, -2.218, -7.46], [0.0, -2.221, -5.104], [0.0, -8.883, -5.104], [-3.846, -2.221, -5.104], [-3.846, -8.883, -5.104], [-5.77, -5.552, -5.104], [-1.923, -5.552, -5.104], [-5.77, -1.11, -4.318], [-5.77, -7.773, -4.318], [-1.923, -1.11, -4.318], [-1.923, -7.773, -4.318], [-3.846, -4.442, -4.318], [0.0, -4.442, -4.318], [-5.77, -1.11, -1.963], [-5.77, -7.773, -1.963], [-1.923, -1.11, -1.963], [-1.923, -7.773, -1.963], [-3.846, -4.442, -1.963], [0.0, -4.442, -1.963], [-3.846, 0.0, -1.178], [-3.846, -6.662, -1.178], [0.0, 0.0, -1.178], [0.0, -6.662, -1.178], [-1.923, -3.331, -1.178], [-5.77, -3.331, -1.178], [-3.846, 0.0, 1.178], [-3.846, -6.662, 1.178], [0.0, 0.0, 1.178], [0.0, -6.662, 1.178], [-1.923, -3.331, 1.178], [-5.77, -3.331, 1.178], [0.0, -8.883, 1.963], [-1.923, -5.552, 1.963], [-3.846, -8.883, 1.963], [-5.77, -5.552, 1.963], [0.0, -2.221, 1.963], [-3.846, -2.221, 1.963], [0.0, -8.883, 4.318], [-1.923, -5.552, 4.318], [-3.846, -8.883, 4.318], [-5.77, -5.552, 4.318], [0.0, -2.221, 4.318], [-3.846, -2.221, 4.318], [-5.77, -7.773, 5.104], [0.0, -4.442, 5.104], [-1.923, -7.773, 5.104], [-3.846, -4.442, 5.104], [-5.77, -1.11, 5.104], [-1.923, -1.11, 5.104], [-5.791, -1.113, 7.461], [-1.942, -1.116, 7.461], [-3.845, -4.451, 7.464], [0.005, -4.449, 7.464], [-1.924, -7.773, 7.466], [-5.771, -7.768, 7.466], [-0.026, 0.003, 8.24], [-3.871, -0.001, 8.241], [-1.92, -3.34, 8.246], [-5.765, -3.336, 8.246], [0.0, -6.667, 8.27], [-3.843, -6.668, 8.27], [-0.048, -0.001, 10.607], [-3.895, -0.002, 10.607], [-1.906, -3.34, 10.616], [-5.753, -3.34, 10.615], [0.012, -6.677, 10.654], [-3.834, -6.677, 10.653], [-3.827, -2.22, 11.397], [0.019, -2.22, 11.397], [-3.908, -8.91, 11.456], [-0.061, -8.911, 11.455], [-1.901, -5.55, 11.46], [-5.747, -5.55, 11.46], [-4.973, -0.293, 13.632], [-1.127, -0.293, 13.632], [-4.975, -4.296, 13.659], [-1.128, -4.296, 13.66], [-2.98, -6.287, 13.686], [0.866, -6.287, 13.686], [-1.055, -8.298, 13.731], [-4.901, -8.298, 13.731], [-6.948, -2.293, 13.739], [-3.101, -2.292, 13.739], [-4.92, -6.295, 15.571], [-1.074, -6.296, 15.571], [-5.008, -2.292, 15.574], [-1.161, -2.291, 15.574], [-3.041, -0.308, 15.58], [-6.887, -0.308, 15.58], [-2.986, -8.279, 15.579], [0.86, -8.28, 15.579], [-3.051, -4.29, 15.58], [0.796, -4.29, 15.58], [-1.11, -0.291, 17.46], [0.824, -6.289, 17.462], [-1.098, -8.29, 17.46], [-4.956, -0.291, 17.46], [-6.889, -2.293, 17.46], [-1.112, -4.295, 17.459], [-3.023, -6.289, 17.462], [-4.944, -8.29, 17.459], [-3.043, -2.293, 17.46], [-4.958, -4.295, 17.459], [-3.033, -0.294, 19.337], [-1.106, -6.293, 19.338], [-3.032, -8.288, 19.339], [-6.879, -0.293, 19.337], [-1.109, -2.294, 19.335], [-3.03, -4.288, 19.336], [-4.952, -6.293, 19.338], [0.815, -8.288, 19.339], [-4.955, -2.294, 19.335], [-6.876, -4.288, 19.336], [-1.11, -0.297, 21.215], [0.814, -6.285, 21.216], [-1.118, -8.286, 21.214], [-4.957, -0.297, 21.215], [-6.868, -2.291, 21.215], [-1.098, -4.292, 21.212], [-3.033, -6.285, 21.215], [-4.965, -8.286, 21.214], [-3.021, -2.291, 21.215], [-4.945, -4.292, 21.213]]}, "structure_relaxed_in_r2scan": {"lattice_angstrom": [[-7.693, 0.0, 0.0], [1.923, -9.993, 0.0], [1.923, 2.836, 38.66]], "species": ["Cu", "Cu", "Cu", "Cu", "Cu", "Cu", "Cu", "Cu", "Cu", "Cu", "Au", "Au", "Au", "Au", "Au", "Au", "Au", "Au", "Au", "Au", "Si", "Si", "Si", "Si", "Si", "Si", "Si", "Si", "Si", "Si", "Si", "Si", "Si", "Si", "Si", "Si", "Si", "Si", "Si", "Si", "Si", "Si", "Si", "Si", "Si", "Si", "Si", "Si", "Si", "Si", "Si", "Si", "Si", "Si", "Si", "Si", "Si", "Si", "Si", "Si", "Si", "Si", "Si", "Si", "Si", "Si", "Si", "Si", "Si", "Si", "Si", "Si", "Si", "Si", "Si", "Si", "Si", "Si", "Si", "Si", "Si", "Si", "Si", "Si", "Si", "Si", "Si", "Si", "Si", "Si", "Si", "Si", "Si", "Si", "Si", "Si", "Si", "Si", "Si", "Si", "Si", "Si", "Si", "Si", "Si", "Si", "Si", "Si", "Si", "Si", "Si", "Si", "Si", "Si", "Si", "Si", "Au", "Au", "Au", "Au", "Au", "Au", "Au", "Au", "Au", "Au", "Cu", "Cu", "Cu", "Cu", "Cu", "Cu", "Cu", "Cu", "Cu", "Cu", "Au", "Au", "Au", "Au", "Au", "Au", "Au", "Au", "Au", "Au", "Cu", "Cu", "Cu", "Cu", "Cu", "Cu", "Cu", "Cu", "Cu", "Cu", "Au", "Au", "Au", "Au", "Au", "Au", "Au", "Au", "Au", "Au"], "cartesian_positions_angstrom": [[-4.979, -3.112, -15.575], [-1.133, -3.112, -15.575], [0.854, -5.148, -15.572], [-2.992, -5.148, -15.572], [0.803, -9.147, -15.571], [-3.045, -9.147, -15.571], [-3.093, -1.145, -15.559], [-6.94, -1.144, -15.559], [-1.07, -7.125, -15.567], [-4.916, -7.126, -15.567], [-5.033, -1.132, -13.73], [-1.187, -1.132, -13.73], [-4.913, -5.132, -13.73], [-1.066, -5.132, -13.729], [0.868, -7.14, -13.696], [-2.978, -7.14, -13.696], [-6.908, -3.144, -13.65], [-3.062, -3.144, -13.65], [-1.118, -9.117, -13.648], [-4.964, -9.117, -13.646], [-1.909, -7.806, -11.458], [-0.067, -4.434, -11.469], [-3.914, -4.434, -11.469], [-5.755, -7.806, -11.458], [-1.882, -1.124, -11.384], [-5.729, -1.124, -11.384], [0.004, -6.666, -10.666], [-3.842, -6.666, -10.666], [-5.818, -3.349, -10.616], [-3.814, -0.012, -10.599], [-1.971, -3.349, -10.616], [-7.66, -0.012, -10.599], [0.007, -6.666, -8.277], [-3.84, -6.665, -8.277], [-5.789, -3.341, -8.246], [-3.826, -0.001, -8.234], [-1.943, -3.342, -8.246], [-7.672, -0.002, -8.234], [-5.766, -5.562, -7.471], [-1.919, -5.563, -7.471], [0.017, -8.88, -7.464], [-3.829, -8.879, -7.464], [-3.86, -2.226, -7.464], [-0.014, -2.227, -7.464], [0.0, -2.221, -5.104], [0.0, -8.883, -5.104], [-3.846, -2.221, -5.104], [-3.846, -8.883, -5.104], [-5.77, -5.552, -5.104], [-1.923, -5.552, -5.104], [-5.77, -1.11, -4.318], [-5.77, -7.773, -4.318], [-1.923, -1.11, -4.318], [-1.923, -7.773, -4.318], [-3.846, -4.442, -4.318], [0.0, -4.442, -4.318], [-5.77, -1.11, -1.963], [-5.77, -7.773, -1.963], [-1.923, -1.11, -1.963], [-1.923, -7.773, -1.963], [-3.846, -4.442, -1.963], [0.0, -4.442, -1.963], [-3.846, 0.0, -1.178], [-3.846, -6.662, -1.178], [0.0, 0.0, -1.178], [0.0, -6.662, -1.178], [-1.923, -3.331, -1.178], [-5.77, -3.331, -1.178], [-3.846, 0.0, 1.178], [-3.846, -6.662, 1.178], [0.0, 0.0, 1.178], [0.0, -6.662, 1.178], [-1.923, -3.331, 1.178], [-5.77, -3.331, 1.178], [0.0, -8.883, 1.963], [-1.923, -5.552, 1.963], [-3.846, -8.883, 1.963], [-5.77, -5.552, 1.963], [0.0, -2.221, 1.963], [-3.846, -2.221, 1.963], [0.0, -8.883, 4.318], [-1.923, -5.552, 4.318], [-3.846, -8.883, 4.318], [-5.77, -5.552, 4.318], [0.0, -2.221, 4.318], [-3.846, -2.221, 4.318], [-5.77, -7.773, 5.104], [0.0, -4.442, 5.104], [-1.923, -7.773, 5.104], [-3.846, -4.442, 5.104], [-5.77, -1.11, 5.104], [-1.923, -1.11, 5.104], [-5.793, -1.111, 7.463], [-1.947, -1.11, 7.463], [-3.84, -4.449, 7.465], [0.006, -4.45, 7.465], [-1.926, -7.766, 7.47], [-5.772, -7.768, 7.47], [-0.03, 0.003, 8.239], [-3.877, 0.005, 8.239], [-1.915, -3.334, 8.237], [-5.762, -3.335, 8.237], [0.001, -6.664, 8.275], [-3.847, -6.663, 8.275], [-0.053, 0.009, 10.606], [-3.9, 0.01, 10.606], [-1.903, -3.329, 10.604], [-5.75, -3.329, 10.604], [0.004, -6.666, 10.664], [-3.842, -6.666, 10.664], [-3.821, -2.211, 11.384], [0.026, -2.211, 11.384], [-3.918, -8.901, 11.458], [-0.072, -8.901, 11.458], [-1.908, -5.53, 11.464], [-5.755, -5.53, 11.464], [-4.966, -0.288, 13.635], [-1.119, -0.288, 13.635], [-4.951, -4.31, 13.674], [-1.105, -4.31, 13.674], [-2.967, -6.297, 13.689], [0.879, -6.297, 13.689], [-1.048, -8.304, 13.726], [-4.895, -8.304, 13.726], [-6.942, -2.288, 13.724], [-3.096, -2.288, 13.724], [-4.909, -6.303, 15.565], [-1.063, -6.303, 15.565], [-5.006, -2.296, 15.56], [-1.159, -2.296, 15.56], [-3.043, -0.321, 15.576], [-6.889, -0.321, 15.576], [-2.977, -8.274, 15.566], [0.869, -8.274, 15.566], [-3.041, -4.28, 15.573], [0.806, -4.279, 15.573], [-1.11, -0.292, 17.438], [0.828, -6.293, 17.451], [-1.097, -8.293, 17.443], [-4.956, -0.292, 17.438], [-6.887, -2.297, 17.456], [-1.108, -4.294, 17.444], [-3.018, -6.293, 17.451], [-4.943, -8.293, 17.443], [-3.041, -2.297, 17.456], [-4.954, -4.294, 17.444], [-3.04, -0.299, 19.331], [-1.1, -6.289, 19.325], [-3.034, -8.295, 19.332], [-6.887, -0.299, 19.331], [-1.108, -2.291, 19.33], [-3.028, -4.298, 19.336], [-4.946, -6.289, 19.325], [0.813, -8.295, 19.332], [-4.954, -2.291, 19.33], [-6.875, -4.298, 19.336], [-1.116, -0.299, 21.216], [0.812, -6.295, 21.223], [-1.124, -8.289, 21.207], [-4.962, -0.299, 21.216], [-6.87, -2.296, 21.216], [-1.1, -4.298, 21.213], [-3.034, -6.295, 21.222], [-4.97, -8.289, 21.207], [-3.024, -2.296, 21.217], [-4.946, -4.298, 21.213]]}}], "notes_on_the_results": {"notes": ["the search could add or remove atoms at the chemical potentials given, as if from a reservoir, and the interface energy includes what that gained; had the two crystals been their only source, with pure elements left over, the same cells would give 0.57 J/m², or less if those elements reacted in turn"]}, "run_times": ["structure search with the learned potential PET-MAD, 3 runs (81 to 166 atoms): 490 to 972 s each on 16 vCPUs (AMD EPYC).", "r²SCAN relaxation in our DFT code, 2 runs (81 to 166 atoms): 47 to 167 s each on 16 vCPUs (AMD EPYC).", "r²SCAN single point in our DFT code (81 atoms): 384 s on 16 vCPUs (Intel Xeon).", "r²SCAN single point in our DFT code (166 atoms): 281 s on 16 vCPUs (AMD EPYC)."]}